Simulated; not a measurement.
{"formula": "Y5Ir4Cu", "space_group": "P4/mmm", "property": "relaxed structure and formation energy", "method": {"name": "r²SCAN", "program": "our DFT code", "known_error": "On alloys and other crystals with few anions or none in our tests, it missed measured formation enthalpies by 0.05 eV per atom and volumes by 1.5% on average. Its competing phases and elements may have used any of our builds. Put on one zero, their energies agreed within 0.13 meV per atom in nine of ten, but about one magnetic run in fifty ended in another state."}, "notes": ["A learned potential took the relaxation's first steps, and DFT finished it. No distortion of lower symmetry was looked for, except any that an order of spins or orbitals brings, so the crystal may be unstable against one.", "The values with spin–orbit coupling rest on a further run, with no atom moved and the spins started along c. All the others leave it out. In our tests on six compounds, our DFT code and VASP differed by 0.01 eV per atom on average in the coupling's effect on the formation energy.", "The hull is built from a list of measured and predicted phases of these elements, in the same method. Most of those were relaxed by a learned potential and then loosely by DFT, which in a few left the potential's cell as it was.", "In our tests the cohesive energies of 22 transition metals missed by 0.4 eV per atom on average, and a compound carries its elements' errors in proportion.", "The states at the Fermi level are averaged over about 0.1 eV.", "A label such as Y1 counts that element's sites, in the structure's order.", "The formation energy is relative to hcp Y (ferromagnetic in r²SCAN, unlike the real metal; the moments lower that metal by about 40 meV per Y atom), fcc Ir and fcc Cu.", "Our list of phases has no other structure of this formula, so none was compared."], "caution": "Some of these results are doubtful; see the notes after them.", "structure": {"cell": {"a": 3.399, "c": 17.459}, "sites": [["Y", "1a", 0, 0, 0], ["Y", "2g", 0, 0, 0.1978], ["Y", "2g", 0, 0, 0.3949], ["Ir", "2h", 0.5, 0.5, 0.0993], ["Ir", "2h", 0.5, 0.5, 0.2989], ["Cu", "1d", 0.5, 0.5, 0.5]], "relaxed_in": "r²SCAN", "before_relaxation": {"source": "a calculated one from the Alexandria database", "space_group": "P4/mmm", "cell": {"a": 3.432, "c": 17.469}, "sites": [["Y", "1a", 0, 0, 0], ["Y", "2g", 0, 0, 0.1984], ["Y", "2g", 0, 0, 0.3952], ["Ir", "2h", 0.5, 0.5, 0.0996], ["Ir", "2h", 0.5, 0.5, 0.2998], ["Cu", "1d", 0.5, 0.5, 0.5]]}}, "values": {"formation_energy_eV_per_atom": -0.752, "energy_above_hull_meV_per_atom": 30, "cohesive_energy_eV_per_atom": 6.05, "band_gap_eV": 0.0, "states_at_fermi_level_per_eV_per_atom": 0.34, "unenhanced_sommerfeld_coefficient_mJ_per_K2_per_mol_of_atoms": 0.79, "density_g_per_cm3": 10.51, "volume_Å3_per_atom": 20.17, "magnetic_order": "antiferromagnetic", "kind_of_order_is_decided_in_this_method": false, "net_moment_μB_per_formula_unit": 0.0, "formation_energy_with_spin_orbit_eV_per_atom": -0.731, "band_gap_with_spin_orbit_eV": 0.0, "states_at_fermi_level_with_spin_orbit_per_eV_per_atom": 0.39, "dimensions_of_bonding": 3, "is_polar": false, "nearest_neighbours_Å": {"Y–Ir": 2.93, "Y–Cu": 3.02}, "neighbours": {"Y1": "8 Ir at 2.96 Å and 6 Y (4 at 3.40 and 2 at 3.45 Å)", "Y2": "8 Ir (4 at 2.96 and 4 at 2.98 Å) and 6 Y (4 at 3.40, 1 at 3.44 and 1 at 3.45 Å)", "Y3": "4 Ir at 2.93 Å, 4 Cu at 3.02 Å and 6 Y (4 at 3.40, 1 at 3.44 and 1 at 3.67 Å)", "Ir1": "8 Y at 2.96 Å and 6 Ir (4 at 3.40, 1 at 3.47 and 1 at 3.48 Å)", "Ir2": "8 Y (4 at 2.93 and 4 at 2.98 Å), 5 Ir (4 at 3.40 and 1 at 3.48 Å) and 1 Cu at 3.51 Å", "Cu": "8 Y at 3.02 Å, 4 Cu at 3.40 Å and 2 Ir at 3.51 Å"}, "lowest_mixture_of_other_formulas": [{"formula": "Y4Ir3", "space_group": "R-3m", "share_of_atoms": 0.7, "formation_energy_eV_per_atom": -0.859, "structure_is_from": "Alexandria"}, {"formula": "YIrCu", "space_group": "Imma", "share_of_atoms": 0.3, "formation_energy_eV_per_atom": -0.601, "structure_is_from": "Alexandria"}], "energy_above_that_mixture_meV_per_atom": 30}, "notes_on_the_results": {"notes": ["The magnetic order is undecided, since the lowest states are too close to rank with confidence. DFT often gives a metal weak moments that the real one lacks, so this one's may not be real."]}, "run_times": {"relaxation_and_ground_state": ["The learned potential PET-MAD, first guess at the structure, which DFT may not use (10 atoms): 16 s on 4 vCPUs (AMD EPYC).", "Our DFT code, r²SCAN single point, 11 runs: from 17 s (10 atoms, 162 k-points, light settings) to 95 s (10 atoms, 400 k-points, spin-polarised) on 4 vCPUs (Intel Xeon), summing to 9.7 min.", "Our DFT code, r²SCAN single point, 8 runs (20 atoms, spin-polarised, light settings): from 10 s (100 k-points) to 80 s (98 k-points) on 16 vCPUs, summing to 4.8 min.", "Our DFT code, r²SCAN relaxation, 3 runs (10 atoms, spin-polarised): from 25 s (400 k-points, 4 steps) to 2.0 min (256 k-points, 6 steps) on 16 vCPUs, summing to 3.1 min.", "Our DFT code, r²SCAN single point with band energies (10 atoms, 400 k-points, bands at 126 k-points, spin-polarised): 61 s on 16 vCPUs (Intel Xeon).", "Our DFT code, r²SCAN single point with density of states (10 atoms, 98 k-points, 784-point k-mesh for the density of states, spin-polarised): 37 s on 16 vCPUs (Intel Xeon).", "Our DFT code, r²SCAN+SOC single point with density of states (10 atoms, 98 k-points, 784-point k-mesh for the density of states): 26 s on 16 vCPUs (AMD EPYC).", "Together these used 3.3 vCPU-hours."]}}